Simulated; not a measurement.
{"material": "amorphous SiO₂/largely crystalline HfO₂ with an oxide layer of 50% Ca and 50% Y", "family": "dipole layers between amorphous silica and largely crystalline hafnia", "design": {"dopant": "Ca", "codopant": "Y", "share": 50}, "added_cations_1e14_per_cm2": {"Ca": 3.63, "Y": 3.63}, "method": "Learned potentials made this structure. NEP89 quenched the two films, and PET-MAD relaxed them, and then, with every mass set to 25 u, melted the middle of the stack at 5000 K, held it at 3200 K for 4.5 ps, cooled it to 1400 K in 9 ps and then to 100 K, and relaxed it. r²SCAN at 500 eV (PAW, Γ point, dipole correction) then relaxed it for up to 12 steps, towards 0.12 eV/Å. Atoms tagged 0 stayed where the potentials put them, and those tagged 2 moved as one body. The undoped stacks' and crystalline oxides' values were calculated beforehand in the DFT code, with the same PAW files. A threshold shift is the vacuum step of a blank, which is the same stack with a layer of HfO₂, less this stack's.", "check_against_measurements": "This method missed its check: for six elements, differences between mean shifts were 0.32 V off, where 0.25 was allowed and predicting no change gives 0.44. That supports a large change's direction, and not its size. The other quantities are unchecked. No measured shift was compared for Ca. Measured with Y alone, in other stacks: −0.14 V for 0.1 nm of its oxide, and −0.22 V for 0.7 nm (Zheng et al., IEEE Transactions on Electron Devices, 2022).", "limits": "There is no silicon channel, gate metal or fixed charge, and the layer was put at the interface by hand. The potentials have no explicit long-range electrostatics. PET-MAD's energies favour large dipoles more than r²SCAN's do, so it probably exaggerates differences between layers. The slab's free faces can set its gap. The melt's height is fixed by an assumed volume for each oxide, which the added thickness mostly repeats.", "note": "This is one small glass. Its step scatters from glass to glass by 0.6 to 1.2 V, depending on the layer, so only the mean of many is a prediction. A state's shares are as the DFT code divides it among the atoms, and another division would give other shares.", "zero_of_the_shifts": "The blank only adds HfO₂ to HfO₂, which should shift nothing, yet its vacuum step lies 0.26 ± 0.05 V from that of the stack with no layer, for an unknown cause. So the zero of these shifts is unsure by about that much, and those from the blank were mostly more negative than the measured ones.", "threshold_shift_of_all_cells_V": {"mean": -0.735, "standard_error": 0.08, "cells": 128, "mean_from_the_stack_with_no_layer": -0.47}, "r2SCAN": {"vacuum_step_hafnia_less_silica_eV": -1.092, "slab_gap_eV": 3.652, "highest_filled_state_shares": {"O": 0.96, "Si": 0.01, "Hf": 0.01, "Y": 0.01, "Ca": 0.01}, "lowest_empty_state_shares": {"O": 0.49, "Si": 0.0, "Hf": 0.49, "Y": 0.01, "Ca": 0.01}, "threshold_shift_V": 0.002, "largest_force_left_eV_per_angstrom": 0.099, "dopants": {"Ca": {"effective_coordination_number": 4.88, "oxygen_bond_angstrom": 2.346, "share_of_its_oxygens_on_Si": 0.55, "share_of_its_oxygens_on_Hf": 0.6}, "Y": {"effective_coordination_number": 5.27, "oxygen_bond_angstrom": 2.285, "share_of_its_oxygens_on_Si": 0.42, "share_of_its_oxygens_on_Hf": 0.68}}, "Si_O_Si_bridges": 42, "oxygens_on_one_Si": 12, "O_O_bonds": 0}, "structure_from_the_learned_potentials": {"cell_angstrom": [10.5, 10.5, 29.0], "elements": "O O O Si O O Si Si O O O O O O Si O O Si Si O O O Si O O Si Si Si Si O O O Si Si O O O O O O O O O Si O Si O O O O O O Si Si Si O Si O Si O Si O O Si O Si Si O O O O O O O Hf Hf O O O Hf O O O Hf O Hf Hf O O O O Hf O Hf O O Hf O Hf O Hf O O Hf O Hf O O O O O O Hf O O O O Hf Hf Hf O O O O O Hf O Hf O O O Hf Hf Hf O O Hf O Hf O O O O O O Y O O Ca Y Y O O Ca O Y Ca O Ca O O O", "tags": "010101000100110001111001111100000010100001110011001100111000000011110011212111122111122221111111211112222122122221112211222111121211211221221121111111111111111111", "positions_angstrom": [[1.491, 1.993, 8.8], [2.21, 4.412, 9.997], [9.067, 2.102, 5.294], [6.388, 9.064, 10.557], [9.126, 8.83, 7.451], [3.828, 5.586, 11.656], [10.117, 4.784, 8.175], [3.852, 3.66, 6.463], [1.049, 8.034, 7.518], [4.866, 8.592, 10.202], [8.272, 7.332, 5.451], [5.706, 0.946, 8.021], [7.184, 1.974, 9.885], [0.295, 10.162, 8.987], [5.2, 6.271, 7.077], [8.322, 10.027, 5.256], [3.523, 3.583, 8.023], [0.646, 0.981, 9.822], [2.493, 5.786, 10.822], [1.133, 5.803, 11.749], [9.212, 8.921, 12.141], [2.605, 4.09, 5.55], [10.39, 8.672, 8.454], [1.709, 0.512, 11.018], [9.1, 6.236, 11.725], [9.532, 2.159, 12.246], [8.554, 8.935, 13.715], [10.199, 5.117, 11.337], [1.323, 4.971, 5.925], [8.034, 4.657, 5.648], [4.728, 7.453, 6.072], [4.507, 6.543, 8.525], [7.152, 0.854, 8.772], [3.943, 8.838, 6.367], [2.578, 7.218, 10.01], [4.949, 4.838, 6.373], [10.053, 4.753, 9.77], [9.481, 3.463, 7.472], [6.614, 1.457, 5.575], [8.233, 0.871, 7.553], [0.058, 4.29, 5.185], [7.154, 9.85, 9.373], [4.011, 0.554, 12.358], [3.854, 7.857, 9.186], [1.112, 4.947, 7.553], [1.286, 8.006, 5.906], [9.937, 1.636, 10.694], [3.606, 2.25, 10.379], [4.82, 10.1, 5.941], [6.773, 6.34, 7.338], [7.951, 2.144, 12.695], [9.92, 7.864, 9.801], [9.26, 3.594, 5.854], [5.319, 1.043, 6.43], [2.682, 3.066, 9.256], [4.491, 7.074, 13.825], [2.902, 1.45, 11.64], [9.29, 6.03, 7.536], [9.034, 8.709, 5.827], [0.013, 8.662, 5.177], [8.076, 6.075, 6.454], [2.578, 8.879, 5.517], [1.52, 6.485, 5.428], [8.101, 0.973, 5.93], [7.312, 7.733, 10.711], [4.497, 5.593, 13.16], [8.879, 7.715, 11.06], [3.464, 4.839, 14.2], [3.565, 8.89, 7.946], [4.25, 2.17, 6.034], [2.43, 2.414, 12.842], [10.368, 1.399, 13.362], [7.074, 5.362, 23.116], [5.436, 2.341, 13.681], [4.361, 5.599, 23.216], [4.062, 8.303, 19.496], [3.302, 0.487, 17.273], [2.704, 3.667, 19.901], [9.951, 8.779, 14.545], [4.478, 1.697, 23.255], [8.385, 0.248, 23.258], [2.541, 10.283, 14.615], [1.199, 0.048, 19.81], [0.419, 8.966, 18.969], [8.44, 1.35, 20.87], [7.143, 7.29, 22.43], [1.579, 3.555, 21.647], [5.44, 7.312, 23.649], [0.159, 3.48, 23.235], [5.768, 9.251, 18.519], [6.214, 6.075, 16.151], [10.03, 1.657, 19.267], [7.482, 7.76, 13.835], [3.641, 1.516, 14.373], [5.294, 0.494, 15.248], [9.852, 5.665, 14.797], [9.736, 9.07, 23.051], [2.644, 2.658, 15.663], [6.745, 7.322, 17.573], [10.415, 6.151, 17.702], [5.359, 0.332, 17.271], [8.202, 8.048, 23.823], [8.488, 6.172, 21.285], [9.352, 5.099, 22.81], [5.869, 1.946, 21.823], [4.144, 5.04, 19.505], [2.892, 2.106, 22.174], [5.072, 5.386, 21.401], [3.066, 6.678, 20.353], [2.507, 5.012, 22.653], [3.156, 10.488, 23.415], [8.661, 9.003, 21.341], [6.563, 3.868, 21.668], [0.986, 2.249, 18.073], [3.526, 9.524, 21.063], [3.607, 4.567, 17.567], [10.435, 6.759, 23.296], [4.351, 8.926, 22.885], [10.362, 7.14, 15.996], [2.898, 2.589, 17.653], [4.809, 3.647, 23.73], [5.669, 0.007, 23.376], [8.196, 3.286, 22.714], [9.033, 3.489, 18.967], [0.219, 7.284, 20.047], [9.543, 5.647, 19.384], [6.042, 3.992, 19.705], [9.563, 1.791, 22.592], [7.471, 3.507, 15.533], [0.384, 0.342, 23.203], [2.482, 8.602, 18.432], [7.038, 1.748, 14.718], [7.005, 0.106, 21.75], [2.551, 9.207, 16.359], [9.424, 10.4, 18.603], [3.055, 7.34, 23.111], [1.865, 0.21, 21.682], [4.971, 6.71, 18.592], [1.471, 6.817, 21.904], [5.976, 8.761, 21.482], [0.46, 1.946, 21.096], [0.193, 4.988, 21.145], [1.013, 8.786, 22.019], [7.731, 5.98, 18.593], [6.349, 9.993, 11.862], [7.06, 3.425, 17.785], [5.045, 2.191, 17.928], [0.512, 9.095, 16.951], [9.039, 10.133, 16.421], [7.569, 5.548, 14.414], [6.008, 1.698, 11.629], [5.992, 5.02, 13.054], [4.437, 8.52, 16.279], [5.47, 9.0, 13.912], [10.022, 3.78, 12.241], [3.915, 6.241, 15.937], [0.856, 9.951, 13.12], [7.263, 1.186, 16.805], [1.312, 4.026, 14.132], [8.408, 7.985, 16.7], [1.925, 7.293, 15.725], [7.882, 10.316, 14.303]]}, "structure_after_r2SCAN": {"cell_angstrom": [10.5, 10.5, 29.0], "elements": "O O O Si O O Si Si O O O O O O Si O O Si Si O O O Si O O Si Si Si Si O O O Si Si O O O O O O O O O Si O Si O O O O O O Si Si Si O Si O Si O Si O O Si O Si Si O O O O O O O Hf Hf O O O Hf O O O Hf O Hf Hf O O O O Hf O Hf O O Hf O Hf O Hf O O Hf O Hf O O O O O O Hf O O O O Hf Hf Hf O O O O O Hf O Hf O O O Hf Hf Hf O O Hf O Hf O O O O O O Y O O Ca Y Y O O Ca O Y Ca O Ca O O O", "tags": "010101000100110001111001111100000010100001110011001100111000000011110011212111122111122221111111211112222122122221112211222111121211211221221121111111111111111111", "positions_angstrom": [[1.491, 1.993, 8.8], [2.244, 4.426, 9.982], [9.067, 2.102, 5.294], [6.47, 9.043, 10.564], [9.126, 8.83, 7.451], [3.96, 5.546, 11.605], [10.117, 4.784, 8.175], [3.852, 3.66, 6.463], [1.049, 8.034, 7.518], [4.946, 8.587, 10.185], [8.272, 7.332, 5.451], [5.706, 0.946, 8.021], [7.231, 1.994, 9.854], [0.327, 10.137, 9.01], [5.2, 6.271, 7.077], [8.322, 10.027, 5.256], [3.523, 3.583, 8.023], [0.719, 0.95, 9.829], [2.594, 5.771, 10.826], [1.241, 5.763, 11.766], [9.394, 8.876, 12.084], [2.605, 4.09, 5.55], [10.39, 8.672, 8.454], [1.829, 0.509, 10.992], [9.2, 6.193, 11.73], [9.704, 2.108, 12.259], [8.844, 8.836, 13.681], [10.308, 5.077, 11.343], [1.323, 4.971, 5.925], [8.034, 4.657, 5.648], [4.728, 7.453, 6.072], [4.507, 6.543, 8.525], [7.152, 0.854, 8.772], [3.943, 8.838, 6.367], [2.646, 7.229, 10.054], [4.949, 4.838, 6.373], [10.102, 4.737, 9.772], [9.481, 3.463, 7.472], [6.614, 1.457, 5.575], [8.233, 0.871, 7.553], [0.058, 4.29, 5.185], [7.183, 9.85, 9.362], [4.179, 0.584, 12.265], [3.896, 7.872, 9.195], [1.112, 4.947, 7.553], [1.286, 8.006, 5.906], [10.022, 1.597, 10.706], [3.647, 2.28, 10.333], [4.82, 10.1, 5.941], [6.773, 6.34, 7.338], [8.128, 2.055, 12.682], [9.968, 7.797, 9.76], [9.26, 3.594, 5.854], [5.319, 1.043, 6.43], [2.686, 3.069, 9.248], [4.801, 6.998, 13.726], [3.025, 1.462, 11.607], [9.29, 6.03, 7.536], [9.034, 8.709, 5.827], [0.013, 8.662, 5.177], [8.076, 6.075, 6.454], [2.578, 8.879, 5.517], [1.52, 6.485, 5.428], [8.101, 0.973, 5.93], [7.402, 7.716, 10.711], [4.751, 5.525, 13.06], [8.972, 7.668, 11.048], [3.765, 4.774, 14.141], [3.565, 8.89, 7.946], [4.25, 2.17, 6.034], [2.587, 2.379, 12.851], [10.548, 1.338, 13.359], [7.606, 5.205, 23.009], [5.673, 2.306, 13.692], [4.894, 5.442, 23.108], [4.5, 8.152, 19.361], [3.684, 0.374, 17.199], [3.228, 3.504, 19.78], [10.278, 8.682, 14.448], [5.011, 1.539, 23.148], [8.918, 0.09, 23.15], [2.822, 10.202, 14.561], [1.643, -0.127, 19.725], [0.844, 8.813, 18.879], [8.953, 1.204, 20.775], [7.676, 7.132, 22.322], [2.112, 3.398, 21.539], [5.973, 7.155, 23.541], [0.692, 3.322, 23.128], [6.196, 9.113, 18.413], [6.637, 6.016, 16.021], [10.496, 1.501, 19.203], [7.787, 7.652, 13.804], [3.906, 1.443, 14.334], [5.592, 0.414, 15.178], [10.186, 5.585, 14.692], [10.269, 8.912, 22.944], [2.973, 2.598, 15.632], [7.205, 7.19, 17.486], [10.843, 6.005, 17.576], [5.734, 0.202, 17.19], [8.735, 7.89, 23.715], [9.021, 6.015, 21.177], [9.884, 4.942, 22.702], [6.402, 1.789, 21.715], [4.666, 4.889, 19.404], [3.425, 1.949, 22.066], [5.605, 5.229, 21.294], [3.574, 6.52, 20.25], [3.04, 4.855, 22.545], [3.689, 10.331, 23.308], [9.194, 8.846, 21.233], [7.096, 3.711, 21.56], [1.431, 2.146, 18.028], [4.044, 9.371, 20.942], [4.096, 4.447, 17.47], [10.968, 6.602, 23.188], [4.884, 8.769, 22.778], [10.75, 7.033, 15.9], [3.334, 2.487, 17.607], [5.342, 3.489, 23.623], [6.202, -0.15, 23.268], [8.729, 3.129, 22.607], [9.484, 3.337, 18.882], [0.721, 7.11, 19.934], [10.02, 5.48, 19.285], [6.537, 3.822, 19.603], [10.096, 1.634, 22.485], [7.809, 3.405, 15.431], [0.917, 0.184, 23.095], [2.897, 8.448, 18.333], [7.316, 1.646, 14.662], [7.538, -0.051, 21.642], [2.919, 9.091, 16.274], [9.861, 10.273, 18.509], [3.588, 7.182, 23.004], [2.398, 0.053, 21.575], [5.435, 6.563, 18.469], [2.004, 6.66, 21.796], [6.509, 8.603, 21.375], [0.987, 1.798, 20.994], [0.718, 4.818, 21.022], [1.546, 8.628, 21.911], [8.204, 5.847, 18.491], [6.481, 9.961, 11.875], [7.517, 3.262, 17.694], [5.459, 2.052, 17.875], [0.914, 8.989, 16.852], [9.44, 10.052, 16.348], [7.882, 5.421, 14.255], [6.153, 1.689, 11.64], [6.235, 4.926, 12.904], [4.819, 8.432, 16.189], [5.797, 8.885, 13.94], [10.137, 3.736, 12.241], [4.319, 6.129, 15.87], [1.125, 9.925, 13.096], [7.636, 1.062, 16.717], [1.597, 4.034, 14.156], [8.862, 7.888, 16.644], [2.309, 7.17, 15.631], [8.17, 10.201, 14.28]]}, "run_times": ["melt and quench of 2 cells with the learned potential PET-MAD, 64 runs (162 atoms): 2,284 to 5,014 s each on 4 vCPUs (AMD EPYC, Intel Xeon).", "r²SCAN relaxation, 128 runs (162 atoms): 101 to 951 s each on 16 vCPUs (AMD EPYC, Intel Xeon).", "HSE06 single point, 4 runs (162 atoms): 421 to 576 s each on 16 vCPUs (AMD EPYC)."]}